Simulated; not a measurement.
{"formula": "ThMn2Si2", "space_group": "I4/mmm", "property": "electric field gradients and quadrupole couplings", "method": {"name": "r²SCAN", "program": "dft", "known_error": "In our tests on 74 crystals, none a known magnet or with a U, 83 quadrupole couplings lay typically 10% from the measured ones, but small ones can be far off, and in four salts with nearly degenerate d orbitals Fe's Mössbauer splittings were mostly 1.6 to 3 times too large."}, "notes": ["The gradients are for atoms at rest. Vzz is the tensor's principal value of largest size. A coupling is the size of eQVzz/h, for the isotope's tabulated quadrupole moment Q (Stone, IAEA, INDC(NDS)-0833, 2021).", "Spin–orbit coupling is left out, which can move the gradients at and beside Th. In our tests it moved some heavy elements' by next to nothing, and Bi's in Bi₂Se₃ by over half.", "We haven't compared a gradient at Th with measurement, so the known error doesn't cover it.", "The gradients are those of the magnetic state, whose order, uneven filling of the orbitals or slight distortion can give a site a gradient or an asymmetry that the structure's symmetry forbids. Where it makes a site's atoms differ, the largest is given. An NQR line leaves out the hyperfine field of that order, which would split it.", "The remaining notes are on the crystal's structure and ground state.", "r²SCAN can give a metal moments that are too large, or that the real one lacks, and can choose the wrong order.", "r²SCAN's large moments on Mn made several metals' volumes over 5% too large in our tests."], "caution": "Some of these results are doubtful; see the notes after them.", "values": {"sites": {"Th": {"Vzz_1e21_V_per_m2": -0.37, "asymmetry": 0.0, "isotope": "229Th", "quadrupole_coupling_size_MHz": 27.5, "highest_NQR_line_MHz": 8.25}, "Mn": {"Vzz_1e21_V_per_m2": -1.98, "asymmetry": 0.0, "Vzz_axis": "along c", "isotope": "55Mn", "quadrupole_coupling_size_MHz": 15.8, "highest_NQR_line_MHz": 4.74}, "Si": {"Vzz_1e21_V_per_m2": 3.17, "asymmetry": 0.0}}}, "structure": {"cell": {"a": 4.065, "c": 10.685}, "sites": [["Th", "2a", 0, 0, 0], ["Mn", "4d", 0, 0.5, 0.25], ["Si", "4e", 0, 0, 0.3836]], "relaxed_in": "r²SCAN", "starting_structure": "a measured one from the Crystallography Open Database"}, "ground_state": {"method": "r²SCAN", "program": "dft", "energy_above_hull_meV_per_atom": 0, "magnetic_order": "antiferromagnetic"}, "notes_on_the_results": {"notes": ["By Löwdin's projections, Mn's d orbitals hold 5.66 electrons, and dxy + dx²−y² − (dxz + dyz)/2 − dz² is −0.13, with z along the axis of Vzz. These counts move charge from anions to cations, so they compare only between sites with like neighbours, and to about 0.03 electron. A positive imbalance makes Vzz more positive, but uneven p orbitals, which aren't counted, often outweigh it.", "At Th and Si, a coarser mesh of k-points may change the gradient by up to a quarter, or by 0.04 × 10²¹ V/m² where it is small.", "The remaining notes are on the crystal's structure and ground state.", "Its volume ends 6% larger than in the measured structure from which it began, which is beyond the usual error."]}, "run_times": {"this_property": ["r²SCAN single point with electric field gradients, 2 runs (10 atoms, spin-polarised): 15 s (1,024 k-points) and 17 s (2,250 k-points) on 16 vCPUs (AMD EPYC).", "r²SCAN single point (10 atoms, 588 k-points, spin-polarised): 10 s on 16 vCPUs (AMD EPYC).", "Together these used 11 vCPU-minutes."]}}